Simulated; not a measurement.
{"formula": "La3Y2Pd2", "space_group": "C2/m", "property": "magnetic ground state among collinear orders", "method": {"name": "r²SCAN", "program": "dft", "known_error": "On metals with no moment on V to Ni or in an f shell in our tests, it told rightly whether a magnet has a net moment or is an antiferromagnet in 4 of 7, gave moments to 7 of 18 that have no magnetic order, and made weak magnets' moments several times too large. Its competing phases and elements may have used any of our builds. Put on one zero, their energies agreed within 0.13 meV per atom in nine of ten, but about one magnetic run in fifty ended in another state."}, "notes": ["The moments are spins alone, and a site's is that within a sphere whose radius is about 0.4 of its atom's shortest bond.", "A label such as La2 counts that element's sites, in the structure's order.", "The polarisation is averaged over about 0.1 eV."], "caution": "Some of these results are doubtful; see the notes after them.", "structure": {"cell": {"a": 12.487, "b": 3.959, "c": 8.924, "beta": 108.97}, "sites": [["La", "2a", 0, 0, 0], ["La", "4i", 0.1177, 0, 0.4341], ["Y", "4i", 0.3309, 0, 0.19], ["Pd", "4i", 0.335, 0, 0.8168]], "relaxed_in": "r²SCAN", "starting_structure": "a calculated one from the Alexandria database"}, "values": {"magnetic_order": "ferromagnetic", "kind_of_order_is_decided_in_this_method": true, "net_moment_μB_per_formula_unit": 0.47, "magnetisation_T": 0.026, "site_moments_μB": {"La2": 0.11}, "spin_polarisation_at_fermi_level_percent": 0, "list_of_orders": [{"order": "parallel spins", "energy_meV_per_magnetic_atom": 0}, {"order": "no moments", "energy_meV_per_magnetic_atom": 24}]}, "ground_state": {"method": "r²SCAN", "program": "dft", "energy_above_hull_meV_per_atom": 49}, "notes_on_the_results": {"notes": ["By their coarse meshes of k-points, the list's energies can be several meV off.", "DFT often gives a metal weak moments that the real one lacks, so this one's may not be real.", "This is the lowest state found from 11 collinear starts. The list's distances and energies, per magnetic atom, are from rougher runs with fewer k-points, on the structure relaxed from parallel spins. With the two compared states relaxed and with the full k-points, the best other state lies 23 meV per magnetic atom higher. The atoms that count as magnetic here are 2/3 of the La."]}}